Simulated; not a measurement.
{"formula": "TmScO2Se", "space_group": "P2_1/m", "property": "refractive index and optical absorption", "method": {"name": "r²SCAN by independent particles, moved to HSE06's gap, without excitons, local fields, phonons or spin–orbit coupling", "program": "our DFT code", "known_error": "We have no test with 4f electrons held in the core, and in our tests on 54 other crystals with direct gaps over 1.2 eV, it missed the refractive index measured below the gap by 3% on average."}, "notes": ["The 4f electrons of Tm are held in the core, so every transition from or to them is missing, and the real crystal can absorb light below these onsets.", "The onsets share the error of HSE06's gap. In our tests on six semiconductors with 4f electrons in the core, HSE06's gap was narrower than the measured one, mostly an edge of absorption, by 0.35 eV on average and by up to 0.6.", "Coordinates of k are in the reciprocal axes of the conventional cell.", "The remaining notes are on the crystal's structure and ground state.", "Tm is calculated as trivalent, with its 4f electrons held in the core, so their moment and levels are left out. Its PAW file is pslibrary's, regenerated with an added f projector that was set by agreement with VASP.", "Tm's empty 4f level may really lie below the conduction band, and narrow the gap.", "The gap in r²SCAN is usually too narrow, unless a real 4f level lies inside it."], "values": {"refractive_index_at_long_wavelengths": 2.29, "electronic_permittivity": 5.22, "refractive_index_at_589_nm": 2.38, "refractive_index_at_589_nm_by_polarisation": {"nearly perpendicular to the bc plane": 2.31, "along b": 2.35, "at 3° from c": 2.49}, "birefringence_at_long_wavelengths": 0.147, "birefringence_at_589_nm": 0.181, "abbe_number": 18, "onset_of_direct_absorption_at_1_per_μm_eV": 3.79, "onset_above_band_gap_eV": 0.47, "onset_of_direct_absorption_at_10_per_μm_eV": 4.36, "direct_absorption_at_589_nm_per_μm": 0, "efficiency_of_an_ideal_solar_cell_0.5_μm_thick_by_direct_absorption_percent": 0.2}, "structure": {"cell": {"a": 6.27, "b": 3.886, "c": 7.23, "beta": 109.51}, "sites": [["Tm", "2e", 0.1843, 0.25, 0.4306], ["Sc", "2e", 0.1609, 0.25, 0.9231], ["O", "2e", 0.9744, 0.25, 0.1089], ["O", "2e", 0.983, 0.25, 0.6294], ["Se", "2e", 0.5364, 0.25, 0.2563]], "relaxed_in": "r²SCAN", "starting_structure": "a calculated one from the Alexandria database"}, "ground_state": {"method": "r²SCAN", "program": "our DFT code", "energy_above_hull_meV_per_atom": 0, "magnetic_order_without_4f_moments": "none"}, "notes_on_the_results": {"notes": ["Every transition is moved up by 0.47 eV, which makes the least direct gap 3.76 eV, as in HSE06. The band gap in HSE06 is 3.32 eV, and without phonons nothing is absorbed between the two.", "The transition across r²SCAN's least direct gap, at the zone-boundary point k = (0.5, 0, 0), is allowed: its Kane energy 2|p|²/m is 1.26 eV, as a mean over polarisations.", "Some polarisation reaches 1 per μm at 3.76 eV, and at 4.15 eV all of them do, a spread of 0.39 eV. The first polarisation lies along b and the last at 34° from a, 90° apart.", "Up to 11 eV, the mean ε₂, smoothed by 0.1 eV, has peaks of 7.4 at 5.2 eV, 6.7 at 6.2 eV and 6.1 at 9.1 eV."]}, "run_times": {"this_property": ["Our DFT code, HSE06 single point with band energies (10 atoms, 54 k-points, bands at 6 k-points): 73 s on 16 vCPUs (Intel Xeon).", "Our DFT code, r²SCAN single point with independent-particle optics (10 atoms, 100 k-points, 50-point k-mesh for the optics, 105 bands, k·p interpolation between the k-points): 47 s on 4 vCPUs (Intel Xeon).", "Our DFT code, r²SCAN single point with independent-particle optics (10 atoms, 100 k-points, 1 k-point for the optics, 38 empty bands): 23 s on 4 vCPUs (Intel Xeon).", "Together these used 24 vCPU-minutes."]}}